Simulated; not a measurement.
{"formula": "Cs3(O2)2", "space_group": "Fdd2", "property": "band gap", "method": {"name": "HSE06, without phonons or spin–orbit coupling", "program": "dft", "known_error": "We have no test on such magnets, and in our tests on 44 magnetic insulators of 3d metals HSE06 missed the measured gap by 0.7 eV on average."}, "notes": ["The least direct gap is taken within one spin.", "HSE06's band edges were sought on its k-mesh, at points where the ground state's bands lie at or near their edges, and where its own levels pointed to a narrower gap. So a place that symmetry doesn't fix is usually taken from those bands, and is only rough.", "Coordinates of k are in the reciprocal axes of the conventional cell.", "The remaining notes are on the crystal's structure and ground state.", "r²SCAN+rVV10 can choose the wrong magnetic order, or give one to a crystal that really has none."], "caution": "The crystal's structure or ground state is in some doubt; see the notes after the results.", "values": {"band_gap_eV": 0.29, "gap_type": "indirect", "valence_top_at": "near k = (0, 0, 0.49)", "conduction_bottom_at": "Γ", "least_direct_gap_eV": 0.41, "least_direct_gap_at": "Γ", "sizes_of_the_largest_moments_within_atomic_spheres_μB": {"O": 0.2}}, "structure": {"cell": {"a": 14.66, "b": 16.49, "c": 5.439}, "sites": [["Cs", "8a", 0, 0, 0], ["Cs", "16b", 0.007, 0.1606, 0.4765], ["O", "16b", 0.1011, 0.184, 0.9612], ["O", "16b", 0.105, 0.4861, 0.0432]], "relaxed_in": "r²SCAN+rVV10", "starting_structure": "a calculated one, made by putting other elements into a structure from the Materials Project or the Crystallography Open Database and relaxing it with the learned potential PET-OMat"}, "ground_state": {"method": "r²SCAN+rVV10", "program": "dft", "energy_above_hull_meV_per_atom": 2, "band_gap_eV": 0.07, "magnetic_order": "ferromagnetic", "kind_of_order_is_decided_in_this_method": false}, "notes_on_the_results": {"notes": ["Both edges belong to the minority spin.", "The remaining notes are on the crystal's structure and ground state.", "The magnetic order is undecided, since the lowest states are too close to rank with confidence.", "The gap depends on the order: in r²SCAN+rVV10 and on the same k-points, another state, with opposed spins and no net moment, has a gap of 0.27 eV."]}, "run_times": {"this_property": ["HSE06 single point with band energies, 2 runs (14 atoms, 24 k-points, spin-polarised): 42 s (bands at 4 k-points) and 85 s (bands at 2 k-points) on 16 vCPUs (Intel Xeon)."]}}